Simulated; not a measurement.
{"property": "capture of carriers at a defect's level", "host": "wurtzite GaN", "formula": "GaN", "space_group": "P6_3mc", "defect": "B on a site of Ga next to an interstitial N", "symbol": "B_Ga–N_i", "level": "(+1/0)", "series": ["Capture at the levels of B_Ga–N_i in wurtzite GaN", "Capture at the (+1/0) level of B_Ga in wurtzite GaN, alone and with a neighbouring defect", "Capture at the (+1/0) level of N_i in wurtzite GaN, alone and with a neighbouring defect"], "method": "Every value is calculated by DFT, and not measured, in our plane-wave PAW DFT code. Each is under its method's name: the screened hybrid HSE06; DD-r²SCAN, which is r²SCAN with a share of 1/ε∞ = 0.184 of unscreened exact exchange; the middle-range hybrid HISS; or plain r²SCAN, whose gap is too narrow. The cell has 156 sites, on r²SCAN's lattice, with one mean-value k-point and smooth cutoffs centred on 480 eV (HSE06 and HISS) and 510 eV (DD-r²SCAN and r²SCAN). Each charge's start came from a search of many sites, shapes and spins in r²SCAN and HSE06, on an earlier build. HSE06 relaxed those starts. To find two states that a downhill path joins, one charge's structure is then given the other charge and relaxed. Each method relaxed both states at those spins, and followed each along the line through the minima, with closed shells kept unpolarised. Lower electronic states were searched for at both minima's structures, and not at the other points. The points take a looser SCF tolerance than the default, which moved a test's energy by under 0.2 meV. Where the carrier leaves its orbital on the defect, the difference of the two curves is extended as a straight line. Levels have Kumagai and Oba's correction (Phys. Rev. B 89, 195205), and count from that method's own band edges. The ions beyond the cell are added, as a second vibration that a point charge displaces, to the relaxation energies, Huang–Rhys factors, light, barriers and cross-sections. Cross-sections follow Alkauskas, Yan and Van de Walle (Phys. Rev. B 90, 075202), on each method's anharmonic curves. All take HSE06's electron–phonon coupling with the bands within 26 meV of the edge, uncorrected for the cell's charge, and a point charge's Sommerfeld factor at HSE06's harmonic mean mass. That analysis is by our own code. There is no spin–orbit coupling, dispersion term, vibrational entropy or narrowing of the gap by vibrations.", "lab_check": {"result": "This kind missed most of the marks that were set before it was compared with measurements. Only its levels passed. The figures are HSE06's, mostly for Si, Ge and GaN, and no gate oxide or silicon nitride was checked.", "levels": "Passed in HSE06 and DD-r²SCAN, and missed in the other two. 55 of 57 were found, and missed by 0.13 eV on average (10% of the gap), and by up to 0.67. DD-r²SCAN's missed by 0.13, HISS's by 0.18 and r²SCAN's by 0.28. Differences within a host missed by 0.14 eV, which is 90% of their mean size, though those over 0.2 eV had the right sign in 93% of pairs. The only three in oxides (Ga₂O₃ and ZnO) were all about 0.4 eV too shallow (34 to 71% of their depth). HSE06's gaps of GaN and AlN are 8% too narrow, and the other hybrids' 5 to 16% too wide. Oxides' gaps may be further off.", "relaxation_energies": "Missed. 20 were too large by 0.17 eV on average (53% of the measured mean), as an offset and not a factor, and the other hybrids' were larger still. In GaN about 0.07 eV of that comes from how the measured ones are defined. Changes within a host were good to 28%, and those over 0.1 eV had the right sign in 96% of pairs. Ten phonon energies were 37% too low, largely as they leave out the ions beyond the cell.", "light": "Missed. All 16 energies were too low, by 0.45 eV on average (17%; DD-r²SCAN's missed by 12% and HISS's by 11%) and by up to 1.3 in ZnO, though changes over 0.2 eV within a host all had the right sign. Ten widths in GaN were within 11% on average, but their order was unreliable.", "cross_sections": "Missed badly. 30 of 44 got a value. The 16 that release under three times their relaxation energy were off by a median factor of 10, and by up to 10⁵. The other 14 were off by a median factor of about 6,000, and by up to 10¹⁰ or more, nearly all too low, as were all 7 at attractive centres.", "barriers": "Missed. The cross-sections' own had a value for only 11, which missed by 0.02 eV on average, or as much as their size. Of the 16 classical barriers on the curves, 8 were under 0.1 eV, and the rest were 0.12 to 2.3 eV. So a high barrier or a small cross-section here doesn't show that the real capture is slow."}, "known_error": "A random sample, of 69 levels of 25 defects, was repeated in HSE06 in a cell about twice as large, at one k-point. In gaps over 2 eV the levels moved by 0.3% of the gap on average, the relaxation energies by 1.5% of their mean and the barriers by 5% of theirs. In narrower gaps those were 1.3%, 7% and 27%, the last mostly in a few cases. Cross-sections typically moved under twofold, but at worst by over 10⁵ (in Ge). By the later, fuller set of those repeats, about one in nine distances between the minima, and one in seven Huang–Rhys factors, moved by 10% or more. Searching 26 crossings in all coordinates changed their barriers by about 20% of their mean, and lowered 5 by over 0.1 eV. In a small cell, VASP's HSE06 repeated 172 sums of the two relaxation energies to 0.3% of their mean in the wider gaps, and to 0.5% in the narrower. In one more it ended in another electronic state, and was 55% higher. A barrier that rests on an extended curve is rough. Searching 61 defects again, with three times the random moves, found a lower state at 7 of their 183 stable charges (4%).", "definitions": "Q is the mass-weighted distance along the straight line from the higher charge's minimum (x = 0) to the lower's (x = 1). A charge's relaxation energy is its energy at the other's structure above its own minimum. Its phonon energy is from the cell's curvature along Q about that minimum, and its Huang–Rhys factor counts the phonons in its relaxation. A barrier on the curves is the least classical energy at which the two states meet, with the carrier at its band's edge. Tunnelling or a crossing off the line can make a real activation energy far lower, and a repulsive centre's field adds to it. Marcus's is (released − λ)²/4λ, for the mean relaxation energy λ, where the two are within twofold. A capture is inverted if it releases more than the final charge's relaxation energy. Light's energies are vertical ones, between the level and that band's edge. They're given where they lie in the gap and both charges keep the carrier on the defect, and don't show that it glows. A width is at half height, for a Gaussian. It takes one vibration along the line for all those in the cell, and so is narrower than they would give wherever soft and stiff ones both take part. A cross-section is for direct capture by many phonons alone, into one final structure, and is the coefficient over √(3kT/m), with the density-of-states mass. It leaves out capture through excited or hydrogen-like states, other vibrations, Auger capture and light, so a real one can be far larger. The carrier is taken to be in its band, though many oxides trap holes by themselves. A host's atom between the sites, with an empty site beside it, has sometimes just swung aside by about 1 Å, with its bonds whole. A small v is a vacancy.", "notes_with_values_in_HSE06_unless_they_name_another_method": ["Some of these results are doubtful; see the notes after them."], "band_gap_eV": {"HSE06": 3.21, "DD-r²SCAN": 3.69, "HISS": 4.06, "r²SCAN": 2.36}, "level_above_valence_band_eV": {"HSE06": 1.46, "DD-r²SCAN": 1.74, "HISS": 1.86, "r²SCAN": 0.97}, "distance_between_the_minima_u½Å": {"HSE06": 4.74, "DD-r²SCAN": 4.8, "HISS": 4.75, "r²SCAN": 4.83}, "longest_move_of_an_atom_Å": {"HSE06": 0.56, "DD-r²SCAN": 0.57, "HISS": 0.56, "r²SCAN": 0.57}, "part_of_each_relaxation_energy_from_ions_beyond_the_cell_eV": 0.14, "states": [{"charge": 1, "net_spin_μB": 2, "structure_in_HSE06": "One B lies 0.30 Å from a 4-fold site of Ga, with 4 N at 1.60 to 1.63 Å. One N lies 0.78 Å from a 4-fold site of N, with 1 N at 1.26 Å, 1 B at 1.60 Å and 1 Ga at 2.13 Å. Those two atoms are 1.60 Å apart. Of the host's other atoms, these have drawn apart: Ga–N from 1.95 to 2.55 Å.", "relaxation_is_a_rough_one_from_an_extended_curve_in": "r²SCAN", "relaxation_energy_eV": {"HSE06": 1.23, "DD-r²SCAN": 1.31, "HISS": 1.44, "r²SCAN": 1.11}, "phonon_energy_meV": {"HSE06": 30, "DD-r²SCAN": 31, "HISS": 32, "r²SCAN": 30}, "Huang_Rhys_factor": {"HSE06": 37.0, "DD-r²SCAN": 39.0, "HISS": 42.0, "r²SCAN": 33.0}}, {"charge": 0, "net_spin_μB": 1, "structure_in_HSE06": "One N lies between the sites, with 1 N at 1.35 Å, 1 B at 1.50 Å and 1 Ga at 2.17 Å. One B lies 0.35 Å from a 4-fold site of Ga, with 4 N at 1.50 to 1.65 Å. Those two atoms are 1.50 Å apart.", "relaxation_energy_eV": {"HSE06": 1.09, "DD-r²SCAN": 1.09, "HISS": 1.15, "r²SCAN": 0.99}, "phonon_energy_meV": {"HSE06": 42, "DD-r²SCAN": 42, "HISS": 44, "r²SCAN": 40}, "Huang_Rhys_factor": {"HSE06": 24.0, "DD-r²SCAN": 24.0, "HISS": 24.0, "r²SCAN": 22.0}}], "electron_capture": {"reaction": "B_Ga–N_i(+1) + e⁻ → B_Ga–N_i(0)", "centre": "attractive", "energy_released_eV": {"HSE06": 1.75, "DD-r²SCAN": 1.95, "HISS": 2.2, "r²SCAN": 1.4}, "barrier_on_the_curves_eV": {"HSE06": "not found, as the level stops moving", "DD-r²SCAN": "not found, as the level stops moving", "HISS": "not found, as the level stops moving", "r²SCAN": "not found, as the level stops moving"}, "Marcus's_barrier_eV": {"HSE06": 0.08, "DD-r²SCAN": 0.12, "HISS": 0.16, "r²SCAN": 0.03}, "emitted_light_eV": {"HSE06": 0.66, "DD-r²SCAN": 0.86, "HISS": 1.05, "r²SCAN": 0.41}, "absorbed_light_that_frees_the_carrier_eV": {"HSE06": 2.99, "DD-r²SCAN": 3.26, "HISS": 3.64}, "no_cross_section": "The curves give none."}, "hole_capture": {"reaction": "B_Ga–N_i(0) + h⁺ → B_Ga–N_i(+1)", "centre": "neutral", "energy_released_eV": {"HSE06": 1.46, "DD-r²SCAN": 1.74, "HISS": 1.86, "r²SCAN": 0.97}, "barrier_rests_on_an_extended_curve_in": "HSE06, DD-r²SCAN, HISS and r²SCAN", "barrier_on_the_curves_eV": {"HSE06": 0.02, "DD-r²SCAN": 0.09, "HISS": 0.07, "r²SCAN": 0.01}, "Marcus's_barrier_eV": {"HSE06": 0.02, "DD-r²SCAN": 0.06, "HISS": 0.06, "r²SCAN": 0.0}, "emitted_light_eV": {"HSE06": 0.23, "DD-r²SCAN": 0.43, "HISS": 0.42}, "absorbed_light_that_frees_the_carrier_eV": {"HSE06": 2.55, "DD-r²SCAN": 2.83, "HISS": 3.01, "r²SCAN": 1.96}, "doubts_on_the_cross_section": "In HSE06, DD-r²SCAN and HISS the curves cross close to the minimum at which the coupling was taken, where a coupling that is linear in the move vanishes, so the cross-section may be off tenfold or more, mostly by being too small.", "direct_multiphonon_cross_section_at_300_K_cm²": {"HSE06": 3.6e-17, "DD-r²SCAN": 1.9e-17, "HISS": 2.2e-17}, "its_range_among_the_hybrids_in_decades": 0.3, "in_HSE06": {"coupling_eV_per_u½Å": 0.016, "coupling_taken_at": "B_Ga–N_i(0)", "Sommerfeld_factor_at_300_K": 1.0, "coefficient_at_300_K_cm³_per_s": 3.7e-10, "cross_section_cm²": {"150 K": 4.2e-17, "450 K": 3.5e-17}, "its_activation_energy_near_300_K_eV": 0.0}}, "agreement_between_methods": {"the_level_lies": {"in the gap's lower half": "HSE06, DD-r²SCAN, HISS and r²SCAN"}, "the_electron's_capture_is": {"inverted": "HSE06, DD-r²SCAN, HISS and r²SCAN"}, "the_hole's_capture_is": {"inverted": "HSE06, DD-r²SCAN and HISS", "not inverted": "r²SCAN"}, "range_of_λ_among_the_hybrids_as_percent_of_its_mean": 11}, "atoms_in_HSE06": {"orbital_that_takes_the_carrier": "By Löwdin's projections at x = 0.4 and one k-point, which can make like atoms differ, it has 34% on N1 (mostly p) and 32% on N2 (mostly p), and 2% on the half of the atoms that is furthest from the defect.", "bonds_and_near_distances_that_change_most_Å_from_+1_to_0": ["Ga3–N1 2.803 → 2.173", "Ga1–N2 2.547 → 2.012", "Ga2–N1 2.746 → 2.406", "Ga1–N1 2.125 → 2.402", "Ga3–N6 1.977 → 2.117", "N1–B1 1.602 → 1.502"], "columns": "atom | place at x = 0, in Å from the defect's middle | move to x = 1, in Å | moments at x = 0 and 1, in μB | Bader charges likewise", "nearest_atoms": ["N1 | 0.59 -0.50 -0.19 | 0.11 0.34 0.42 | 0.75 0.52 | -0.77 -0.97", "B1 | -0.59 0.50 0.19 | 0.00 0.10 0.04 | 0.07 0.03 | 2.21 2.20", "N2 | 1.60 -0.23 -0.90 | -0.08 -0.40 0.16 | 0.70 0.21 | -0.69 -1.03", "N3 | -1.82 -0.31 -0.45 | 0.04 0.02 -0.01 | 0.03 0.03 | -1.79 -1.78", "N4 | -0.44 0.49 1.80 | -0.16 0.12 0.07 | 0.04 0.01 | -1.79 -1.77", "N5 | -0.38 1.99 -0.46 | -0.04 0.09 0.00 | 0.01 0.02 | -1.79 -1.78", "Ga1 | 1.20 -2.51 0.15 | 0.15 0.05 -0.10 | 0.04 0.03 | 1.69 1.70", "Ga2 | 3.10 0.57 0.08 | -0.08 -0.13 -0.03 | 0.06 0.03 | 1.69 1.70", "Ga3 | 1.20 -0.44 2.55 | -0.06 0.04 -0.20 | 0.01 0.01 | 1.69 1.71", "N6 | 1.23 -0.46 4.52 | -0.01 0.01 -0.06 | 0.00 0.00 | -1.68 -1.67"]}, "curves_in_HSE06": {"columns": "x | Q in u½Å | the cell's energy in eV above its own minimum, of B_Ga–N_i(+1) | of B_Ga–N_i(0). Brackets mark a point that the curve leaves out, as one charge's electrons are changing their state there or before it, and a dash one that wasn't obtained.", "points": ["-0.81 | -3.84 | 2.576 | (3.288)", "-0.61 | -2.87 | 1.399 | (2.203)", "-0.42 | -1.97 | 0.614 | (1.450)", "-0.29 | -1.39 | 0.282 | (1.154)", "0.00 | 0.00 | 0.000 | (0.950)", "0.20 | 0.95 | 0.077 | 0.966", "0.40 | 1.90 | 0.226 | 0.833", "0.60 | 2.85 | 0.395 | 0.516", "0.80 | 3.80 | 0.647 | 0.165", "1.00 | 4.74 | 1.089 | 0.000", "1.19 | 5.67 | (1.722) | 0.207", "1.33 | 6.29 | (2.235) | 0.617", "1.48 | 7.02 | – | 1.416", "1.64 | 7.76 | – | 2.623"]}, "host_crystal": {"primitive_cell_Å": ["3.1839 0.0000 0.0000", "-1.5920 2.7574 0.0000", "0.0000 0.0000 5.1846"], "supercell_matrix": [[3, -1, 1], [-2, -3, 2], [1, -2, -2]], "nearest_image_Å": 12.6, "means_over_directions_in_r²SCAN": {"optical_permittivity": 5.43, "static_permittivity": 9.95, "mean_longitudinal_optical_phonon_meV": 91}, "masses_of_one_band_and_valley_in_HSE06": {"electron": {"density_of_states": 0.2, "harmonic_mean": 0.2}, "hole": {"density_of_states": 1.4, "harmonic_mean": 0.51}}}, "notes_on_the_results": {"notes_with_values_in_HSE06_unless_they_name_another_method": ["This B_Ga–N_i(+1) lies 0.02 eV above the lowest that was found at that charge. The level between the two charges' lowest states is at 1.48 eV from the valence band's edge.", "In HSE06, DD-r²SCAN, HISS and r²SCAN the level stops moving along the line before it reaches the conduction band. An excited state, which an extended curve may follow, or other motions could still take it there, so this doesn't show that electrons are captured slowly.", "In HSE06 and r²SCAN the curves leave out one or more points at or between the minima, from where the energy or slope breaks from their trend, so barriers beyond that are less sure.", "In DD-r²SCAN and HISS the carrier changes its orbital on the defect between the minima. The curves keep to one orbital, so barriers beyond that change are less sure."]}, "run_times": ["HSE06 relaxation and search for lower electronic states in our DFT code, 3 runs (157 atoms): 22 to 39 s each on one H100.", "HSE06 in our DFT code: both charges' relaxations, the points of both curves, and the searches for lower electronic states (157 atoms): 301 s on one H100.", "HSE06 relaxation of the perfect supercell, and band edges in the primitive cell, in our DFT code (156 atoms): 19 s on one H200.", "HSE06 electron–phonon couplings with the band edges in our DFT code (157 atoms): 97 s on one H100.", "DD-r²SCAN in our DFT code: both charges' relaxations, the points of both curves, and the searches for lower electronic states (157 atoms): 294 s on one H100.", "DD-r²SCAN relaxation of the perfect supercell, and band edges in the primitive cell, in our DFT code (156 atoms): 17 s on one H200.", "HISS in our DFT code: both charges' relaxations, the points of both curves, and the searches for lower electronic states (157 atoms): 276 s on one H100.", "HISS relaxation of the perfect supercell, and band edges in the primitive cell, in our DFT code (156 atoms): 28 s on one H200.", "r²SCAN in our DFT code: both charges' relaxations, the points of both curves, and the searches for lower electronic states (157 atoms): 1,226 s on 32 vCPUs (AMD EPYC 9755).", "r²SCAN relaxation of the perfect supercell, and band edges in the primitive cell, in our DFT code (156 atoms): 12 s on one H200."]}